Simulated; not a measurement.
{"formula": "CaPd2Sb", "space_group": "Pnma", "property": "plasma frequency and Fermi velocity", "method": {"name": "r²SCAN", "program": "The DFT code and BoltzTraP2 26.3.1", "known_error": "In our tests on 28 metals, its plasma frequencies missed the measured ones by 13% in the median and were mostly too high, most of all in the magnets Fe and FeSn, at 1.7 and 2.6 times the measured."}, "notes": ["BoltzTraP2 interpolated the bands from 1881 irreducible k-points. The sums over the Fermi surface are at 300 K, without spin–orbit coupling. The plasma frequency is Drude's, unscreened. All electrons are taken to have one mean free path λ, which isn't calculated. Correlations that make electrons heavier are left out."], "caution": "The crystal's structure or ground state is in some doubt; see the notes after the results.", "structure": {"cell": {"a": 7.626, "b": 7.204, "c": 6.131}, "sites": [["Ca", "4c", 0.0227, 0.25, 0.1606], ["Pd", "8d", 0.1751, 0.0513, 0.5737], ["Sb", "4c", 0.3742, 0.25, 0.8386]], "relaxed_in": "r²SCAN", "starting_structure": "a calculated one from the Alexandria database"}, "values": {"plasma_frequency_eV": 2.43, "rms_fermi_velocity_1e5_m_per_s": 3.97, "resistivity_times_mean_free_path_1e-16_ohm_m2": 36.0, "lowest_plasma_frequency_eV": 1.87, "highest_plasma_frequency_eV": 3.04, "resistivity_times_mean_free_path_along_best_axis_1e-16_ohm_m2": 25.1, "resistivity_times_mean_free_path_along_worst_axis_1e-16_ohm_m2": 51.1}, "ground_state": {"method": "r²SCAN", "program": "dft", "energy_above_hull_meV_per_atom": 0, "magnetic_order": "none"}, "notes_on_the_results": {"notes": ["The plasma frequency is 3.04 eV along b, 2.22 along c and 1.87 along a, with a root mean square of 2.43. On their own k-mesh, these sums have 0.30 states per eV and atom at the Fermi level.", "The resistivity times λ is 25.1 × 10⁻¹⁶ Ω m² along b, 41.7 along c and 51.1 along a, with a harmonic mean of 36.0.", "The remaining notes are on the crystal's structure and ground state.", "Learned potentials relaxed some other structures of this formula and put them higher, and DFT didn't calculate them, so one may still be lower."]}, "run_times": {"this_property": ["r²SCAN single point with band energies, 11 runs (16 atoms, 150 k-points): from 14 s (bands at 54 k-points) to 69 s (bands at 320 k-points) on 16 vCPUs, summing to 7.5 min.", "BoltzTraP2, band interpolation and Boltzmann transport, 5 runs (16 atoms): from 2 s (4 bands, 54 irreducible k-points) to 18 s (6 bands, 1,881 irreducible k-points) on 4 vCPUs (AMD EPYC), summing to 29 s.", "Together these used 2.0 vCPU-hours."]}}